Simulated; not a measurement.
{"formula": "Hf4ZrMnSb2", "space_group": "I4/mcm", "property": "plasma frequency and Fermi velocity", "method": {"name": "r²SCAN", "program": "The DFT code and BoltzTraP2 26.3.1", "known_error": "In our tests on 28 metals, its plasma frequencies missed the measured ones by 13% in the median and were mostly too high, most of all in the magnets Fe and FeSn, at 1.7 and 2.6 times the measured."}, "notes": ["BoltzTraP2 interpolated the bands from 210 irreducible k-points. The sums over the Fermi surface are at 300 K, without spin–orbit coupling. The plasma frequency is Drude's, unscreened. All electrons are taken to have one mean free path λ, which isn't calculated. Correlations that make electrons heavier are left out.", "These are the figures of the magnetic order that is given, and can change much with that order.", "The remaining notes are on the crystal's structure and ground state.", "r²SCAN can give a metal moments that are too large, or that the real one lacks, and can choose the wrong order."], "values": {"plasma_frequency_eV": 2.95, "rms_fermi_velocity_1e5_m_per_s": 3.12, "resistivity_times_mean_free_path_1e-16_ohm_m2": 20.1, "lowest_plasma_frequency_eV": 2.24, "highest_plasma_frequency_eV": 4.01, "resistivity_times_mean_free_path_along_best_axis_1e-16_ohm_m2": 12.4, "resistivity_times_mean_free_path_along_worst_axis_1e-16_ohm_m2": 29.3, "spin_polarisation_of_current_percent": -40}, "structure": {"cell": {"a": 10.998, "c": 5.511}, "sites": [["Hf", "16k", 0.0724, 0.2042, 0], ["Zr", "4b", 0, 0.5, 0.25], ["Mn", "4a", 0, 0, 0.25], ["Sb", "8h", 0.1645, 0.6645, 0]], "relaxed_in": "r²SCAN", "starting_structure": "a calculated one, made by putting other elements into a structure from the Materials Project or the Crystallography Open Database and relaxing it with the learned potential PET-OMat"}, "ground_state": {"method": "r²SCAN", "program": "dft", "energy_above_hull_meV_per_atom": 11, "magnetic_order": "ferromagnetic"}, "notes_on_the_results": {"notes": ["The plasma frequency is 2.24 eV in the ab plane and 4.01 along c, with a root mean square of 2.95.", "The resistivity times λ is 29.3 × 10⁻¹⁶ Ω m² in the ab plane and 12.4 along c, with a harmonic mean of 20.1.", "The mean plasma frequency is 1.61 eV for the majority spin and 2.47 eV for the minority spin, which add in squares. In these sums the two spins have 0.45 and 0.26 states per eV and atom, with root-mean-square velocities of 2.15 and 4.32 × 10⁵ m/s. With one relaxation time, the current's spin polarisation is 40%, in favour of the minority spin."]}, "run_times": {"this_property": ["r²SCAN single point with band energies, 5 runs (16 atoms, 320 k-points, spin-polarised): from 34 s (bands at 78 k-points) to 2.5 min (bands at 320 k-points) on 16 vCPUs, summing to 7.3 min.", "BoltzTraP2, band interpolation and Boltzmann transport, 3 runs (16 atoms, 16 bands): from 5 s (42 irreducible k-points) to 6 s (210 irreducible k-points) on 4 vCPUs (AMD EPYC), summing to 16 s.", "Together these used 2.0 vCPU-hours."]}}